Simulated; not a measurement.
{"subject": "In₂O₃ with Hf on 1.56% of the In sites (4.8×10²⁰ cm⁻³)", "series": ["Dopants on 1.56% of the In sites of In₂O₃ (4.8×10²⁰ cm⁻³)", "Hf on In in In₂O₃"], "host": {"name": "In₂O₃", "space_group": "Ia-3", "conventional_vectors_ang": {"a": [0.0, 0.0, -10.157], "b": [0.0, 10.157, 0.0], "c": [10.157, 0.0, 0.0]}, "about": "Its lattice was relaxed beforehand in our DFT code, with r²SCAN.", "conduction_edge_at": "Γ", "valence_edge_at": "0.19 of the way from Γ to H"}, "cell": {"about": "One neutral dopant in a periodic cell with the undoped lattice, so the dopants form an ordered array, all of them substitutional, with no pairs, clusters or compensating defects. It doesn't show whether so much can be dissolved, or how much of it would be active in a real sample. In particular, one neutral dopant can't form a negative DX centre by taking another's electron.", "formula": "In63O96Hf", "nearest_dopants_apart_ang": 14.4, "vectors_ang": [[0.0, 10.157, 10.157], [10.157, 0.0, 10.157], [10.157, 10.157, 0.0]]}, "structure": {"method": "r²SCAN in VASP 6.6.1 (our patched build), on a k-mesh of 3×3×3, through Γ, with our own optimiser. PBEsol first relaxed 12 starts with no symmetry in a cell of 80 atoms: the dopant on each of the 2 distinct sites, and on the best one or two, with its neighbours moved out or in, with a bond broken in either of two ways, and shaken. r²SCAN then relaxed the lowest few there, each with the symmetry that it nearly had, and the best once more with no symmetry and a bond stretched. The lowest, and up to three others that might be lower at this concentration, were then relaxed in this cell. A form with less symmetry is taken only if it's lower by about 0.03 eV. In r²SCAN, a dopant whose valence differs from the replaced atom's began with a moment, and unless one is given lost it, or was lower without it. A hybrid's own relaxation, which wasn't run, might trap a carrier that this leaves free.", "site": "In 24d, beside 6 O", "point_group": "2", "keeps_the_site's_symmetry": true, "dopant's_move_ang": 0.0, "bonds_ang": ["O 2.051", "O 2.051", "O 2.074", "O 2.074", "O 2.171", "O 2.171"], "the_replaced_atom's_bonds_ang": ["O 2.135", "O 2.135", "O 2.205", "O 2.205", "O 2.228", "O 2.228"], "atoms_near_the_dopant_ang": ["Hf 0.000 0.000 0.000", "O -1.501 -0.911 -1.060", "O -1.501 0.911 1.060", "O 0.690 1.270 -1.488", "O 0.690 -1.270 1.488", "O 1.189 -1.396 -1.162", "O 1.189 1.396 1.162", "In 2.205 0.007 2.550", "In 2.205 -0.007 -2.550", "In 2.211 -2.555 0.332", "In 2.211 2.555 -0.332", "In -0.345 -2.207 -2.560", "In -0.345 2.207 2.560", "O 3.504 0.970 -1.113", "O 3.504 -0.970 1.113", "In -2.890 0.006 -2.545", "In -2.890 -0.006 2.545", "In -0.353 2.881 -2.539", "In -0.353 -2.882 2.539", "In -2.896 2.546 0.337", "In -2.896 -2.546 -0.337", "O -1.451 1.338 -3.502", "O -1.452 -1.338 3.501", "O 0.854 -0.966 -3.946", "O 0.854 0.966 3.946"], "other_forms": [{"energy_over_it_eV": 0.15, "site": "In 8b, beside 6 O", "point_group": "-3", "keeps_the_site's_symmetry": true, "dopant's_move_ang": 0.0, "bonds_ang": ["O 2.093", "O 2.093", "O 2.093", "O 2.093", "O 2.093", "O 2.093"]}], "notes": ["Another site or form lies close, and the other methods might prefer it."]}, "lattice_strain": {"method": "r²SCAN in VASP 6.6.1 (our patched build): the doped cell's stress, less the undoped cell's and corrected for the plane waves' cutoff and the forces left on its atoms, over the host's stiffness. This is the strain that would free the cell, to first order, averaged over the dopant's orientations. It includes the free carriers' own effect. The bands below are at the undoped lattice, and the gap's further change is the undoped host's under this strain, in r²SCAN.", "known_error": "Against measured lattices, for 17 dopants in Si, Ge, diamond, GaAs, GaSb and two oxides, the median error in the strain over the dopants' density was 0.25 Å³, or 9%, with every sign right, which passed our check. In those oxides, Nb's in SrTiO₃ was 1% too large, and Sn's in In₂O₃ 37% too small. It has no layered host.", "mean_linear_strain_percent": 0.052, "linear_strain_over_the_dopants'_density_ang3": 1.09, "gap's_further_change_eV": -0.009}, "bands": {"method": "Each method is a self-consistent run in VASP 6.6.1 (our patched build) on the structure above, with a Gaussian smearing of 0.08 eV and no spin–orbit coupling. Our own script unfolds its orbitals by projecting them on the host's Bloch states. A doped cell's band edge is where most of the weight of the host's edge state has gone, so the dopant's own states may lie in the gap beyond it. Where the dopant splits degenerate states, an edge or valley is the mean of those that fold onto one k-point of the cell. Changes are from the same cell with no dopant, and an edge's own shift is against the mean potential at the cores of the host's atoms beyond the dopant's neighbours. A share on an atom is that of the weight within all the atoms' spheres. Carriers count as free where over half of their orbital (or 35%, if that gives a whole number of them) lies on the host's few states nearest the edge, or nearly all on its nearest dozen, and the edge itself holds some. Two filled orbitals that share one such state evenly count as one. The plane waves reach 430 eV, with the PAW files Hf_pv, In_d_GW and O_GW. The undoped host's Fermi surface for that many carriers comes from fine k-meshes of its primitive cell, in the same method, at 0 K, and gives the rigid bands' values. The unfolded band's shift and slope at one pair of k-points then give the values with the dopant, and those with the same carriers in a uniform background in its place. Those points lie away from the array's Bragg planes, on HSE06's surface for the nearest of 0.5, 1, 2 or 3 carriers in the cell. An ordered array also slows an orbital just by mixing in the host's states that it folds nearby, as a random alloy wouldn't. So the slope is divided by that which the same mixture of up to 14 of the nearest would have in the rigid bands. The Fermi level and the edges keep the array's repulsion between those states, except among nearly level ones, whose mean is taken. The optical mass is ne²/ε₀ωp², with ωp unscreened, so a measured plasma edge lies lower by about √ε∞. It has no enhancement by phonons. None of these functionals has the carriers' dynamical screening, which narrows a real doped crystal's gap, and only the hybrid has part of their exchange. The absorption edge is the lowest vertical transition that the carriers don't block, whether or not it's allowed, with no excitons or band tails. The band that holds no carriers is taken to shift as its edge does. The array folds host states near the conduction edge onto each other, and the dopant's self-consistent potential mixes them. The scattering potential is the root-mean-square matrix element between those that first become nearly level, about 0.99 eV from the edge and 0.54 Å⁻¹ apart, times the cell's volume. Where a second band is nearly level at the same wavevector, the mean includes the element with it too, which may be zero by symmetry. In the Born approximation the rate of scattering between them goes as its square. It isn't a mobility, and says nothing of scattering between other states. It's left out where the dopant mixes them strongly with further levels.", "known_error": "The masses missed our check against measured plasma energies: for 10 pairs of host and dopant, HSE06's median error was 32%, and the meta-GGAs' 19 to 34%. In HSE06, Mo in In₂O₃ got no mass, and counts as a miss. P in Ge was within 1%, Sn in In₂O₃ about 10% too light, C in GaAs 45% too heavy, and Nb in SrTiO₃ 65% too light. Two labs' masses for Al in ZnO themselves differ by a factor of 1.8. The rise of the absorption edge, or of the Fermi level over the valence edge, missed our check: for 10 donors in oxides and GaN, HSE06's was always above the measured one, by a median of 0.24 eV, or 82%, and the meta-GGAs' by 0.23 to 0.29 eV. It had the right order in 39 of the 41 pairs of one lab's samples that differ by over 0.05 eV. The gap's narrowing by carriers missed our check: for Si in β-Ga₂O₃ and Zn in GaAs, HSE06 gave only about 12% of that inferred from measurements, and the meta-GGAs about 5%. In our tests on F in ZnO and Al in Si, a cutoff of 620 eV with finer grids moved the meta-GGAs' change of gap, Fermi level and mass by at most 1%. For Al in 54 atoms of Si, a finer k-mesh moved HSE06's by 3%, 1% and under 1%. The array's shape matters. For 147 dopants in two shapes of cell, scaled to one concentration, r²SCAN's change of gap differed by a median of 0.012 eV (28% of it), and for one in ten by over 0.04 eV, or more than its own size. Between two shapes of cell, for 120 donors and acceptors in r²SCAN, the dopant's effect on the Fermi level differed by a median of 0.006 eV (2% of its depth), and for one in ten by over 0.04 eV (9%). Its effect on the mass differed by under 4% of the mass for nine in ten. ", "r²SCAN, a meta-GGA": {"k_mesh": "3×3×3, through Γ", "spin": "It was run without spin.", "outcome": "Each dopant gives 1 free electron to the host's conduction band, or 4.8×10²⁰ cm⁻³.", "undoped_gap_eV": 1.647, "gap_change_eV": 0.036, "conduction_edge": {"shift_eV": 0.014, "weight_kept_percent": 99, "on_the_dopant_percent": 0.4}, "valence_edge": {"shift_eV": -0.022, "weight_kept_percent": 96, "on_the_dopant_percent": 0.0, "split_between": [{"shift_eV": -0.153, "weight_percent": 10}, {"shift_eV": -0.011, "weight_percent": 87}]}, "free_electrons": {"with_the_dopant": {"fermi_level_above_the_conduction_edge_eV": 0.83, "fermi_level_above_the_valence_edge_eV": 2.513, "absorption_edge's_rise_eV": 0.87, "optical_mass_in_electron_masses": 0.333, "unscreened_plasma_energy_eV": 1.41}, "undoped_in_a_uniform_background": {"gap_change_eV": -0.009, "fermi_level_above_the_conduction_edge_eV": 0.846, "absorption_edge's_rise_eV": 0.842, "optical_mass_in_electron_masses": 0.328, "unscreened_plasma_energy_eV": 1.42}, "undoped_with_rigid_bands": {"fermi_level_above_the_conduction_edge_eV": 0.845, "absorption_edge's_rise_eV": 0.849, "optical_mass_in_electron_masses": 0.329, "unscreened_plasma_energy_eV": 1.42, "states_at_the_fermi_level_per_eV_cm3": 1.1e+21}, "rigid_bands'_change_with_spin_orbit_coupling": {"fermi_level's_depth_eV": -0.001, "optical_mass_percent": 0}}, "band_at_the_fermi_surface": {"slope_over_the_undoped_band's": 0.99, "with_only_the_seven_nearest_put_down_to_the_array": 0.99, "with_the_array's_own_slowing": 0.98, "weight_kept_percent": 99, "on_the_dopant_percent": 0.3, "on_the_replaced_atom_when_undoped_percent": 0.9}, "scattering_potential_for_electrons_eV_ang3": 47.0}, "TASK, a meta-GGA made for band gaps": {"k_mesh": "3×3×3, through Γ", "spin": "It was run without spin.", "outcome": "Each dopant gives 1 free electron to the host's conduction band, or 4.8×10²⁰ cm⁻³.", "undoped_gap_eV": 2.666, "gap_change_eV": 0.021, "conduction_edge": {"shift_eV": -0.002, "weight_kept_percent": 99, "on_the_dopant_percent": 0.4}, "valence_edge": {"shift_eV": -0.023, "weight_kept_percent": 96, "on_the_dopant_percent": 0.0, "split_between": [{"shift_eV": -0.163, "weight_percent": 11}, {"shift_eV": -0.01, "weight_percent": 86}]}, "free_electrons": {"with_the_dopant": {"fermi_level_above_the_conduction_edge_eV": 0.747, "fermi_level_above_the_valence_edge_eV": 3.434, "absorption_edge's_rise_eV": 0.774, "optical_mass_in_electron_masses": 0.349, "unscreened_plasma_energy_eV": 1.37}, "undoped_in_a_uniform_background": {"gap_change_eV": -0.025, "fermi_level_above_the_conduction_edge_eV": 0.761, "absorption_edge's_rise_eV": 0.742, "optical_mass_in_electron_masses": 0.344, "unscreened_plasma_energy_eV": 1.38}, "undoped_with_rigid_bands": {"fermi_level_above_the_conduction_edge_eV": 0.758, "absorption_edge's_rise_eV": 0.764, "optical_mass_in_electron_masses": 0.345, "unscreened_plasma_energy_eV": 1.38, "states_at_the_fermi_level_per_eV_cm3": 1.1e+21}}, "band_at_the_fermi_surface": {"slope_over_the_undoped_band's": 0.99, "with_only_the_seven_nearest_put_down_to_the_array": 0.99, "with_the_array's_own_slowing": 0.99, "weight_kept_percent": 99, "on_the_dopant_percent": 0.3, "on_the_replaced_atom_when_undoped_percent": 0.9}, "scattering_potential_for_electrons_eV_ang3": 48.0}, "LAK, a meta-GGA made for gaps and bonding": {"k_mesh": "3×3×3, through Γ", "spin": "It was run without spin.", "outcome": "Each dopant gives 1 free electron to the host's conduction band, or 4.8×10²⁰ cm⁻³.", "undoped_gap_eV": 1.917, "gap_change_eV": 0.039, "conduction_edge": {"shift_eV": 0.017, "weight_kept_percent": 99, "on_the_dopant_percent": 0.4}, "valence_edge": {"shift_eV": -0.022, "weight_kept_percent": 96, "on_the_dopant_percent": 0.0, "split_between": [{"shift_eV": -0.156, "weight_percent": 11}, {"shift_eV": -0.01, "weight_percent": 86}]}, "free_electrons": {"with_the_dopant": {"fermi_level_above_the_conduction_edge_eV": 0.799, "fermi_level_above_the_valence_edge_eV": 2.755, "absorption_edge's_rise_eV": 0.841, "optical_mass_in_electron_masses": 0.339, "unscreened_plasma_energy_eV": 1.39}, "undoped_in_a_uniform_background": {"gap_change_eV": -0.002, "fermi_level_above_the_conduction_edge_eV": 0.814, "absorption_edge's_rise_eV": 0.815, "optical_mass_in_electron_masses": 0.334, "unscreened_plasma_energy_eV": 1.4}, "undoped_with_rigid_bands": {"fermi_level_above_the_conduction_edge_eV": 0.813, "absorption_edge's_rise_eV": 0.817, "optical_mass_in_electron_masses": 0.334, "unscreened_plasma_energy_eV": 1.4, "states_at_the_fermi_level_per_eV_cm3": 1.1e+21}}, "band_at_the_fermi_surface": {"slope_over_the_undoped_band's": 0.99, "with_only_the_seven_nearest_put_down_to_the_array": 0.99, "with_the_array's_own_slowing": 0.98, "weight_kept_percent": 99, "on_the_dopant_percent": 0.4, "on_the_replaced_atom_when_undoped_percent": 0.9}, "scattering_potential_for_electrons_eV_ang3": 44.0}, "no_result": {"HSE06": "It wasn't run in this cell."}, "agreement": "The methods agree on the number of free carriers. At the undoped lattice the gap widens in r²SCAN, TASK and LAK. Against the rigid bands', the optical mass changes by no more than 8% in r²SCAN, TASK and LAK."}, "run_times": ["PBEsol relaxation of a doped cell in VASP, 12 runs (80 atoms): 350 to 1,002 s each on 16 vCPUs (AMD EPYC, Intel Xeon).", "r²SCAN relaxation of a doped cell in VASP, 10 runs (80 to 160 atoms): 1,361 to 18,072 s each on 32 vCPUs (AMD EPYC, Intel Xeon).", "r²SCAN bands of the doped cell in VASP (160 atoms): 10,177 s on 32 vCPUs (AMD EPYC).", "r²SCAN bands of the undoped cell in VASP (160 atoms): 5,321 s on 32 vCPUs (Intel Xeon).", "r²SCAN bands of the undoped cell with carriers in a uniform background in VASP (160 atoms): 2,669 s on 32 vCPUs (Intel Xeon).", "TASK bands of the doped cell in VASP (160 atoms): 10,631 s on 32 vCPUs (AMD EPYC).", "TASK bands of the undoped cell in VASP (160 atoms): 5,901 s on 32 vCPUs (AMD EPYC).", "TASK bands of the undoped cell with carriers in a uniform background in VASP (160 atoms): 4,263 s on 32 vCPUs (Intel Xeon).", "LAK bands of the doped cell in VASP (160 atoms): 8,388 s on 32 vCPUs (AMD EPYC).", "LAK bands of the undoped cell in VASP (160 atoms): 6,269 s on 32 vCPUs (AMD EPYC).", "LAK bands of the undoped cell with carriers in a uniform background in VASP (160 atoms): 4,341 s on 32 vCPUs (AMD EPYC).", "r²SCAN stress of the doped cell in VASP (160 atoms): 11,991 s on 32 vCPUs (Intel Xeon).", "r²SCAN stress of the undoped cell in VASP (160 atoms): 5,708 s on 32 vCPUs (Intel Xeon)."]}